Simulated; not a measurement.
{"material": "amorphous Si₀.₈Zr₀.₂O₁.₄₅N₀.₃₆ on GaN", "family": "amorphous insulators on GaN and silicon carbide", "design": {"channel": "GaN", "host": "Si", "guest": "Zr", "share": 0.2, "nitrogen": 0.2}, "what": "one cell of amorphous Si₀.₈Zr₀.₂O₁.₄₅N₀.₃₆", "formula": "Zr8N14O59Si32", "method": "Quenched from the melt with the learned potential PET-MAD, which also gave the vibrations, and relaxed with its cell in r²SCAN (our DFT code). The gap with vibrations is from one snapshot, so its difference from the gap at rest is noisy. A gap is at Γ. It passes over one filled level for every 20 anions, and up to as many empty ones that are spread over fewer than ten atoms. The optical permittivity is from r²SCAN in VASP.", "check_against_measurements": {"summary": "Barriers for holes were compared with 18 photoemission values from three groups, mostly of simple oxides on GaN. A change of insulator within one group's values was 0.63 eV off, against 1.03 eV for predicting no change, but among the metal oxides alone it was hardly better than predicting no change. Barriers for electrons failed the same check (1.6 eV off, no better than no change), and oxynitrides, the interface's own dipole and the other properties are unchecked.", "properties": {"barrier for holes": {"bar": "missed, with an error in a change of 0.63 eV, where 0.5 was allowed and predicting no change gives 1.03", "least_change_taken_as_resolved": "0.65 eV"}}, "failed": {"barrier for electrons": "an error in a change of 1.63 eV, against a bar of 0.50 and 1.60 for predicting no change"}}, "known_limit": "Against 12 measured cases on GaN and SiC, ten of this method's conduction edges were within about 0.8 eV, as often high as low. MgO's was about 3 eV too low, and that of an oxide of Al and Ti 1.5 eV too high. So a change in the barrier for electrons between insulators was no better than predicting none.", "caveats": ["By our own rule, a cell is partly crystallised if its cations' strongest Bragg peak is over half a perfect crystal's. Glassy ones have 0.15 to 0.4 of it, and some lie between.", "The hybrid's gaps of these glasses can miss those of real films by about 2 eV either way. Silica's is 9.9 eV against a measured 8.9 (Afanas'ev and Stesmans, 2000), and MgO's barriers on GaN are 2.3 eV for holes and 0.1 for electrons, against a measured 1.2 and 2.8 (Supardan and colleagues, 2019)."], "quench_ps": 13.8, "partly_crystallised": false, "density_g_cm3": 3.087, "optical_permittivity_zz": 2.924, "gap_ev": {"r2scan": 3.651, "hse06": 4.632, "dielectric_dependent_pbe0": 6.234, "dielectric_dependent_pbe0_with_vibrations": 6.679}, "cations": {"Si": {"anions_around": 4.0, "median_bond_angstrom": 1.643}, "Zr": {"anions_around": 6.125, "median_bond_angstrom": 2.194}}, "largest_force_left_ev_angstrom": 0.019, "structure_from_learned_potential": {"lattice_angstrom": [[11.472, 0.0, 0.0], [0.0, 11.472, 0.0], [0.0, 0.0, 11.472]], "sites_fractional": [["Si", 0.8781, 0.5372, 0.6387], ["O", 0.4421, 0.0045, 0.8257], ["O", 0.849, 0.9381, 0.3617], ["O", 0.4878, 0.1786, 0.5229], ["O", 0.2651, 0.2411, 0.4944], ["Si", 0.1289, 0.0655, 0.9167], ["Si", 0.0418, 0.5212, 0.0448], ["O", 0.7622, 0.8338, 0.5217], ["O", 0.375, 0.6263, 0.6024], ["O", 0.9978, 0.8319, 0.6981], ["O", 0.1093, 0.5379, 0.3666], ["Si", 0.0366, 0.104, 0.6737], ["Zr", 0.4824, 0.3036, 0.0458], ["O", 0.6509, 0.8895, 0.9593], ["O", 0.2864, 0.845, 0.2853], ["N", 0.6913, 0.3039, 0.231], ["Zr", 0.497, 0.6741, 0.763], ["Zr", 0.226, 0.6995, 0.8902], ["O", 0.8711, 0.6424, 0.7291], ["Si", 0.279, 0.7428, 0.5848], ["O", 0.417, 0.2093, 0.1692], ["O", 0.6012, 0.4817, 0.3786], ["Si", 0.9428, 0.7434, 0.7933], ["Si", 0.3902, 0.8696, 0.3788], ["O", 0.6619, 0.543, 0.168], ["Zr", 0.0228, 0.3316, 0.7636], ["O", 0.9657, 0.6368, 0.0786], ["O", 0.3868, 0.5598, 0.3891], ["O", 0.3424, 0.8411, 0.5107], ["O", 0.4978, 0.7053, 0.1058], ["O", 0.8483, 0.0434, 0.9371], ["Si", 0.1174, 0.5674, 0.5024], ["Si", 0.8189, 0.7984, 0.3855], ["O", 0.4471, 0.4854, 0.1738], ["N", 0.8237, 0.0816, 0.1706], ["N", 0.8564, 0.2873, 0.083], ["Si", 0.1279, 0.2629, 0.4845], ["Si", 0.7368, 0.2065, 0.1258], ["O", 0.8848, 0.2526, 0.8562], ["Zr", 0.5917, 0.0469, 0.9103], ["O", 0.9719, 0.4378, 0.9462], ["N", 0.053, 0.2314, 0.6034], ["N", 0.642, 0.0714, 0.3404], ["Si", 0.708, 0.8027, 0.8655], ["Si", 0.2566, 0.4538, 0.9037], ["O", 0.0769, 0.1473, 0.8085], ["O", 0.2606, 0.1129, 0.9238], ["Si", 0.9553, 0.7621, 0.1513], ["Si", 0.5403, 0.5711, 0.1063], ["Si", 0.6512, 0.8566, 0.5999], ["Zr", 0.5393, 0.6324, 0.4426], ["O", 0.1688, 0.6965, 0.5113], ["Si", 0.688, 0.4446, 0.273], ["N", 0.6158, 0.1528, 0.0596], ["N", 0.4294, 0.009, 0.3654], ["Si", 0.8151, 0.5869, 0.4139], ["Si", 0.3431, 0.5207, 0.2644], ["Si", 0.4256, 0.8077, 0.0387], ["O", 0.4681, 0.206, 0.8959], ["Si", 0.8463, 0.3602, 0.9584], ["O", 0.1762, 0.3775, 0.8143], ["O", 0.6711, 0.8685, 0.7408], ["O", 0.1219, 0.9993, 0.6364], ["O", 0.8506, 0.7608, 0.2414], ["O", 0.7089, 0.6825, 0.3789], ["O", 0.8588, 0.1734, 0.3771], ["N", 0.317, 0.5507, 0.7994], ["O", 0.2039, 0.4788, 0.5773], ["O", 0.848, 0.8038, 0.8757], ["N", 0.0689, 0.3094, 0.3631], ["O", 0.0005, 0.5395, 0.5697], ["N", 0.8294, 0.4719, 0.3233], ["O", 0.5538, 0.5117, 0.7565], ["O", 0.4591, 0.9364, 0.0842], ["O", 0.3351, 0.1729, 0.7035], ["Si", 0.1263, 0.8851, 0.7234], ["N", 0.1763, 0.5476, 0.9865], ["O", 0.4121, 0.7652, 0.9021], ["Zr", 0.8908, 0.3087, 0.2711], ["Zr", 0.5055, 0.0664, 0.2042], ["O", 0.4937, 0.7746, 0.3578], ["O", 0.5787, 0.9702, 0.5569], ["O", 0.0882, 0.7741, 0.2029], ["O", 0.5677, 0.7354, 0.6016], ["O", 0.2786, 0.7889, 0.0625], ["O", 0.9109, 0.6924, 0.4326], ["O", 0.1319, 0.9345, 0.8597], ["O", 0.9007, 0.0768, 0.7045], ["O", 0.2622, 0.4056, 0.2629], ["O", 0.9393, 0.8828, 0.0772], ["O", 0.0486, 0.4368, 0.1665], ["Si", 0.3221, 0.4967, 0.6567], ["Si", 0.3776, 0.2408, 0.5856], ["O", 0.8878, 0.417, 0.7067], ["N", 0.2376, 0.7886, 0.7168], ["O", 0.3951, 0.3788, 0.6257], ["N", 0.6468, 0.6702, 0.8671], ["Si", 0.3703, 0.1249, 0.8323], ["O", 0.3355, 0.3691, 0.9796], ["Si", 0.7917, 0.0606, 0.3203], ["Si", 0.831, 0.1219, 0.8208], ["Si", 0.1256, 0.4221, 0.2866], ["Si", 0.2253, 0.7578, 0.1966], ["N", 0.7291, 0.4218, 0.9124], ["O", 0.6953, 0.1247, 0.7954], ["O", 0.0554, 0.7023, 0.8652], ["O", 0.2671, 0.6257, 0.2101], ["Si", 0.6367, 0.5204, 0.8751], ["O", 0.7746, 0.5421, 0.5449], ["O", 0.5316, 0.5057, 0.9806], ["Si", 0.541, 0.06, 0.4519], ["Si", 0.9129, 0.0204, 0.0634], ["O", 0.048, 0.0745, 0.0317]]}, "structure_after_r2scan": {"lattice_angstrom": [[11.823, 0.337, 0.178], [0.337, 11.28, -0.19], [0.178, -0.19, 11.182]], "sites_fractional": [["Si", 0.9081, 0.5611, 0.6346], ["O", 0.4515, 0.9966, 0.8036], ["O", 0.8432, 0.9425, 0.3742], ["O", 0.4894, 0.1768, 0.5212], ["O", 0.2716, 0.2399, 0.4858], ["Si", 0.1342, 0.0571, 0.9154], ["Si", 0.0485, 0.5188, 0.0497], ["O", 0.767, 0.8236, 0.53], ["O", 0.3797, 0.6266, 0.603], ["O", 0.973, 0.8441, 0.7255], ["O", 0.0906, 0.5132, 0.3867], ["Si", 0.0403, 0.0957, 0.6646], ["Zr", 0.4898, 0.2978, 0.0644], ["O", 0.638, 0.9077, 0.9747], ["O", 0.2764, 0.8525, 0.2977], ["N", 0.6434, 0.321, 0.1912], ["Zr", 0.4864, 0.672, 0.7668], ["Zr", 0.2072, 0.6998, 0.8924], ["O", 0.854, 0.6511, 0.7368], ["Si", 0.2808, 0.7415, 0.5754], ["O", 0.419, 0.1938, 0.1742], ["O", 0.6128, 0.4737, 0.3953], ["Si", 0.925, 0.7444, 0.8127], ["Si", 0.3877, 0.8695, 0.3795], ["O", 0.6381, 0.5648, 0.1876], ["Zr", 0.0485, 0.328, 0.7725], ["O", 0.9709, 0.6376, 0.0915], ["O", 0.3954, 0.5492, 0.3929], ["O", 0.3469, 0.8474, 0.5203], ["O", 0.4679, 0.6999, 0.0991], ["O", 0.8638, 0.0496, 0.9278], ["Si", 0.1242, 0.5822, 0.5063], ["Si", 0.8139, 0.7972, 0.3833], ["O", 0.4387, 0.4835, 0.1705], ["N", 0.8305, 0.0962, 0.1723], ["N", 0.8458, 0.293, 0.0769], ["Si", 0.1373, 0.2445, 0.4726], ["Si", 0.7282, 0.2135, 0.1151], ["O", 0.8934, 0.2633, 0.8445], ["Zr", 0.5967, 0.0531, 0.8812], ["O", 0.9852, 0.4307, 0.9512], ["N", 0.0675, 0.2196, 0.5968], ["N", 0.6424, 0.0701, 0.3337], ["Si", 0.6938, 0.807, 0.883], ["Si", 0.2685, 0.4506, 0.9099], ["O", 0.0817, 0.1344, 0.8041], ["O", 0.2619, 0.0978, 0.9191], ["Si", 0.9528, 0.7705, 0.158], ["Si", 0.5287, 0.5702, 0.1077], ["Si", 0.6536, 0.8539, 0.6081], ["Zr", 0.539, 0.629, 0.444], ["O", 0.1984, 0.6928, 0.474], ["Si", 0.6781, 0.4453, 0.2655], ["N", 0.6208, 0.144, 0.0488], ["N", 0.4393, 0.0018, 0.3627], ["Si", 0.8194, 0.576, 0.3988], ["Si", 0.3384, 0.5191, 0.2711], ["Si", 0.3937, 0.8065, 0.0405], ["O", 0.4639, 0.1928, 0.8991], ["Si", 0.854, 0.373, 0.9534], ["O", 0.1962, 0.3646, 0.823], ["O", 0.676, 0.8802, 0.7523], ["O", 0.114, 0.9755, 0.6278], ["O", 0.8328, 0.7813, 0.2294], ["O", 0.7097, 0.6765, 0.3843], ["O", 0.8439, 0.1838, 0.3809], ["N", 0.3199, 0.5503, 0.8052], ["O", 0.2017, 0.4928, 0.589], ["O", 0.828, 0.7949, 0.9075], ["N", 0.0789, 0.2824, 0.3452], ["O", 0.0171, 0.628, 0.5866], ["N", 0.8205, 0.4556, 0.3005], ["O", 0.5622, 0.5129, 0.7558], ["O", 0.429, 0.9323, 0.0886], ["O", 0.3331, 0.1726, 0.702], ["Si", 0.106, 0.8697, 0.7238], ["N", 0.1769, 0.5469, 0.991], ["O", 0.3828, 0.7711, 0.8985], ["Zr", 0.9057, 0.2893, 0.2605], ["Zr", 0.5127, 0.0496, 0.1924], ["O", 0.4847, 0.7633, 0.3492], ["O", 0.5851, 0.9681, 0.5559], ["O", 0.0745, 0.7819, 0.2266], ["O", 0.5701, 0.7381, 0.6098], ["O", 0.254, 0.7889, 0.0737], ["O", 0.9096, 0.6823, 0.3991], ["O", 0.1333, 0.9196, 0.8633], ["O", 0.9074, 0.0817, 0.6918], ["O", 0.2633, 0.4035, 0.2697], ["O", 0.9522, 0.8887, 0.076], ["O", 0.0566, 0.4295, 0.1673], ["Si", 0.3208, 0.5009, 0.6583], ["Si", 0.376, 0.239, 0.5828], ["O", 0.9632, 0.4425, 0.6881], ["N", 0.2108, 0.7639, 0.7062], ["O", 0.392, 0.3782, 0.6219], ["N", 0.6246, 0.6829, 0.8766], ["Si", 0.3718, 0.1161, 0.8282], ["O", 0.3504, 0.3738, 0.9881], ["Si", 0.7867, 0.0648, 0.3231], ["Si", 0.8401, 0.1327, 0.8134], ["Si", 0.1285, 0.4083, 0.2881], ["Si", 0.2098, 0.7628, 0.2153], ["N", 0.7624, 0.4594, 0.8928], ["O", 0.7087, 0.1426, 0.7899], ["O", 0.0404, 0.6951, 0.8711], ["O", 0.2536, 0.6268, 0.2302], ["Si", 0.6434, 0.5294, 0.8737], ["O", 0.8202, 0.5274, 0.5348], ["O", 0.5502, 0.4933, 0.9837], ["Si", 0.5443, 0.0547, 0.4478], ["Si", 0.9207, 0.0282, 0.0582], ["O", 0.0515, 0.0801, 0.0336]]}, "run_times": ["r²SCAN and HSE06 on the channel's crystal in our DFT code (4 atoms): 11 s on 16 vCPUs (Intel Xeon).", "melt, quench and vibrations of the glass with PET-MAD, 6 runs (113 atoms): 1,919 to 2,531 s each on 4 vCPUs (AMD EPYC).", "r²SCAN relaxation of the glass in our DFT code, 6 runs (113 atoms): 293 to 877 s each on 16 vCPUs (Intel Xeon).", "levels of the glass in our DFT code, once with HSE06 and twice with dielectric-dependent PBE0, 6 runs (113 atoms): 265 to 465 s each on 16 vCPUs (Intel Xeon).", "melt and quench of the insulator on the channel with PET-MAD, 10 runs (303 atoms): 1,390 to 2,240 s each on 16 vCPUs (AMD EPYC).", "r²SCAN relaxation of the stack in our DFT code, 10 runs (393 atoms): 470 to 1,534 s each on 16 vCPUs (Intel Xeon)."]}